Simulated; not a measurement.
{"material": "amorphous SiO₂/largely crystalline HfO₂ with an oxide layer of 50% In and 50% Sn", "family": "dipole layers between amorphous silica and largely crystalline hafnia", "design": {"dopant": "Sn", "codopant": "In", "share": 50}, "added_cations_1e14_per_cm2": {"In": 3.63, "Sn": 3.63}, "method": "Learned potentials made this structure. NEP89 quenched the two films, and PET-MAD relaxed them, and then, with every mass set to 25 u, melted the middle of the stack at 5000 K, held it at 3200 K for 4.5 ps, cooled it to 1400 K in 9 ps and then to 100 K, and relaxed it. r²SCAN at 500 eV (PAW, Γ point, dipole correction) then relaxed it for up to 12 steps, towards 0.12 eV/Å. Atoms tagged 0 stayed where the potentials put them, and those tagged 2 moved as one body. The undoped stacks' and crystalline oxides' values were calculated beforehand in the DFT code, with the same PAW files. A threshold shift is the vacuum step of a blank, which is the same stack with a layer of HfO₂, less this stack's.", "check_against_measurements": "This method missed its check: for six elements, differences between mean shifts were 0.32 V off, where 0.25 was allowed and predicting no change gives 0.44. That supports a large change's direction, and not its size. The other quantities are unchecked. No measured shift was compared for In. No measured shift was compared for Sn.", "limits": "There is no silicon channel, gate metal or fixed charge, and the layer was put at the interface by hand. The potentials have no explicit long-range electrostatics. PET-MAD's energies favour large dipoles more than r²SCAN's do, so it probably exaggerates differences between layers. The slab's free faces can set its gap. The melt's height is fixed by an assumed volume for each oxide, which the added thickness mostly repeats.", "note": "This is one small glass. Its step scatters from glass to glass by 0.6 to 1.2 V, depending on the layer, so only the mean of many is a prediction. A state's shares are as the DFT code divides it among the atoms, and another division would give other shares.", "zero_of_the_shifts": "The blank only adds HfO₂ to HfO₂, which should shift nothing, yet its vacuum step lies 0.26 ± 0.05 V from that of the stack with no layer, for an unknown cause. So the zero of these shifts is unsure by about that much, and those from the blank were mostly more negative than the measured ones. This layer's mean shift is negative from the blank and positive from the stack with no layer, so the calculation doesn't show which way it moves a threshold.", "threshold_shift_of_all_cells_V": {"mean": -0.106, "standard_error": 0.069, "cells": 125, "mean_from_the_stack_with_no_layer": 0.149}, "r2SCAN": {"vacuum_step_hafnia_less_silica_eV": -0.859, "slab_gap_eV": 2.69, "highest_filled_state_shares": {"O": 0.95, "Si": 0.0, "Hf": 0.04, "In": 0.01, "Sn": 0.0}, "lowest_empty_state_shares": {"O": 0.57, "Si": 0.03, "Hf": 0.04, "In": 0.14, "Sn": 0.23}, "threshold_shift_V": -0.529, "largest_force_left_eV_per_angstrom": 0.084, "dopants": {"In": {"effective_coordination_number": 4.54, "oxygen_bond_angstrom": 2.102, "share_of_its_oxygens_on_Si": 0.37, "share_of_its_oxygens_on_Hf": 0.58}, "Sn": {"effective_coordination_number": 4.93, "oxygen_bond_angstrom": 2.022, "share_of_its_oxygens_on_Si": 0.25, "share_of_its_oxygens_on_Hf": 0.62}}, "Si_O_Si_bridges": 43, "oxygens_on_one_Si": 10, "O_O_bonds": 0}, "structure_from_the_learned_potentials": {"cell_angstrom": [10.5, 10.5, 29.0], "elements": "O O O Si O O Si Si O O O O O O Si O O Si Si O O O Si O O Si Si Si Si O O O Si Si O O O O O O O O O Si O Si O O O O O O Si Si Si O Si O Si O Si O O Si O Si Si O O O O O O O Hf O O O Hf O O O Hf O O O O Hf Hf Hf O Hf Hf Hf O Hf Hf O Hf O Hf Hf O O O Hf Hf O O O O O Hf O O O Hf O O O Hf Hf O Hf O Hf Hf O O O O O O O O O Hf O O O O O O O In Sn O O O O O O In Sn O Sn O O Sn O O In O In O O", "tags": "0010101110110011100001100000111101010111100011001100110001111111000011002121222112111212221121211121112122122111121222122221211111122211222212121111111111111111111111", "positions_angstrom": [[1.993, 1.491, 8.874], [4.124, 2.274, 7.477], [1.142, 2.465, 13.731], [9.264, 4.665, 5.953], [8.44, 8.826, 9.998], [5.684, 2.677, 5.446], [4.751, 9.952, 9.503], [4.003, 4.063, 11.184], [8.134, 0.817, 10.27], [8.797, 4.752, 7.508], [6.736, 9.4, 11.966], [0.952, 5.667, 9.566], [2.145, 7.383, 7.938], [10.11, 0.345, 8.63], [6.867, 5.313, 10.818], [3.064, 5.39, 11.199], [3.664, 3.362, 9.741], [0.971, 0.713, 7.867], [4.201, 2.12, 5.872], [4.209, 0.537, 5.51], [8.827, 8.846, 5.963], [8.03, 5.086, 11.903], [8.699, 10.254, 9.214], [0.707, 1.694, 6.584], [6.186, 9.282, 5.942], [2.077, 8.446, 6.705], [9.853, 7.606, 6.273], [4.667, 9.713, 6.33], [5.718, 0.172, 12.017], [2.008, 8.827, 12.23], [5.66, 6.242, 16.228], [6.918, 4.92, 9.237], [0.854, 7.152, 8.902], [4.722, 7.131, 15.213], [7.365, 2.613, 7.577], [5.504, 4.633, 11.335], [4.688, 10.034, 7.919], [3.276, 9.762, 10.148], [1.969, 0.985, 11.743], [0.637, 8.151, 10.174], [3.738, 3.058, 12.401], [10.065, 7.369, 7.899], [2.804, 2.816, 5.299], [7.881, 3.848, 8.494], [5.41, 0.645, 10.475], [8.624, 2.181, 10.99], [1.689, 9.894, 7.309], [1.978, 3.761, 7.576], [5.576, 7.262, 13.842], [6.792, 6.945, 11.058], [3.549, 8.567, 6.029], [7.71, 10.076, 7.966], [2.809, 10.104, 11.678], [1.462, 5.239, 11.058], [2.926, 2.761, 8.444], [8.186, 3.61, 5.28], [1.425, 3.113, 6.19], [5.731, 8.686, 9.666], [1.0, 2.242, 12.128], [10.009, 1.802, 11.714], [6.987, 8.476, 10.642], [1.132, 3.682, 11.359], [4.217, 10.184, 12.557], [0.71, 7.947, 11.804], [9.304, 6.249, 5.536], [7.235, 2.443, 5.954], [7.643, 9.903, 6.355], [7.726, 0.898, 5.664], [8.74, 3.232, 9.747], [0.855, 6.339, 12.094], [0.268, 4.088, 5.62], [0.856, 7.983, 5.721], [8.227, 4.759, 23.668], [8.979, 4.79, 20.023], [1.683, 3.006, 23.292], [3.968, 8.316, 20.01], [8.224, 1.26, 23.663], [0.211, 10.007, 21.906], [9.598, 8.256, 22.193], [4.142, 2.985, 17.821], [6.951, 8.273, 19.632], [0.209, 3.008, 21.904], [8.355, 0.73, 16.616], [0.536, 7.432, 16.276], [9.445, 1.382, 20.063], [2.934, 10.014, 21.708], [2.171, 3.91, 15.643], [1.683, 10.007, 23.294], [1.684, 6.506, 23.287], [6.934, 6.507, 23.295], [3.976, 0.014, 17.748], [2.916, 2.91, 19.524], [4.349, 8.259, 22.19], [3.116, 10.088, 19.542], [2.978, 8.259, 23.66], [0.373, 1.279, 18.555], [7.668, 6.509, 19.49], [9.697, 8.237, 20.046], [6.93, 3.006, 23.292], [8.862, 2.142, 15.084], [8.277, 3.064, 19.357], [0.088, 8.111, 18.245], [0.534, 1.258, 23.72], [8.734, 9.818, 15.344], [2.978, 4.756, 23.658], [9.597, 1.257, 22.192], [5.427, 1.422, 18.106], [5.786, 8.261, 23.72], [5.459, 3.006, 21.902], [6.336, 3.141, 18.933], [1.273, 9.544, 14.858], [1.585, 9.682, 18.177], [2.394, 10.291, 16.199], [2.936, 6.509, 21.704], [1.603, 6.814, 18.635], [5.462, 6.509, 21.905], [4.345, 1.256, 22.192], [0.536, 4.76, 23.718], [7.886, 4.671, 14.643], [8.185, 10.007, 21.709], [6.932, 10.007, 23.292], [9.595, 4.758, 22.193], [8.228, 8.257, 23.666], [5.477, 4.724, 17.609], [0.536, 8.254, 23.718], [3.439, 6.464, 19.469], [1.922, 5.794, 16.447], [6.36, 0.902, 16.264], [9.281, 2.368, 17.665], [4.327, 8.713, 15.664], [9.578, 10.065, 17.927], [8.184, 6.507, 21.71], [0.212, 6.506, 21.898], [5.785, 4.757, 23.717], [1.837, 1.118, 19.919], [3.53, 5.568, 17.646], [4.348, 4.757, 22.188], [5.783, 1.256, 23.718], [2.93, 3.003, 21.705], [2.976, 1.259, 23.668], [10.432, 4.786, 16.17], [8.181, 3.011, 21.708], [7.286, 0.806, 18.568], [5.464, 10.008, 21.899], [5.244, 10.33, 14.85], [7.207, 2.868, 14.036], [5.688, 5.997, 19.118], [8.677, 7.094, 14.841], [1.236, 3.161, 18.601], [9.968, 8.419, 12.722], [4.37, 1.233, 19.976], [3.52, 1.002, 15.131], [3.573, 2.978, 14.419], [8.64, 5.684, 16.27], [8.88, 7.011, 17.838], [0.317, 2.914, 15.507], [5.538, 3.349, 15.016], [3.207, 6.483, 15.135], [10.086, 8.542, 14.72], [3.76, 4.637, 20.148], [7.537, 2.565, 12.108], [8.206, 9.836, 19.641], [6.174, 0.959, 13.39], [7.346, 6.338, 13.41], [1.002, 1.29, 16.526], [7.592, 4.783, 17.681]]}, "structure_after_r2SCAN": {"cell_angstrom": [10.5, 10.5, 29.0], "elements": "O O O Si O O Si Si O O O O O O Si O O Si Si O O O Si O O Si Si Si Si O O O Si Si O O O O O O O O O Si O Si O O O O O O Si Si Si O Si O Si O Si O O Si O Si Si O O O O O O O Hf O O O Hf O O O Hf O O O O Hf Hf Hf O Hf Hf Hf O Hf Hf O Hf O Hf Hf O O O Hf Hf O O O O O Hf O O O Hf O O O Hf Hf O Hf O Hf Hf O O O O O O O O O Hf O O O O O O O In Sn O O O O O O In Sn O Sn O O Sn O O In O In O O", "tags": "0010101110110011100001100000111101010111100011001100110001111111000011002121222112111212221121211121112122122111121222122221211111122211222212121111111111111111111111", "positions_angstrom": [[1.993, 1.491, 8.874], [4.124, 2.274, 7.477], [1.025, 2.323, 13.7], [9.264, 4.665, 5.953], [8.443, 8.843, 10.007], [5.684, 2.677, 5.446], [4.727, 9.963, 9.492], [4.008, 4.032, 11.214], [8.067, 0.835, 10.215], [8.797, 4.752, 7.508], [6.724, 9.44, 11.954], [0.967, 5.663, 9.566], [2.145, 7.383, 7.938], [10.11, 0.345, 8.63], [6.848, 5.329, 10.735], [3.047, 5.34, 11.236], [3.649, 3.331, 9.77], [0.971, 0.713, 7.867], [4.201, 2.12, 5.872], [4.209, 0.537, 5.51], [8.827, 8.846, 5.963], [8.052, 5.089, 11.761], [8.694, 10.264, 9.208], [0.707, 1.694, 6.584], [6.186, 9.282, 5.942], [2.077, 8.446, 6.705], [9.853, 7.606, 6.273], [4.667, 9.713, 6.33], [5.676, 0.189, 11.968], [1.976, 8.792, 12.19], [5.539, 6.004, 15.996], [6.87, 4.918, 9.166], [0.854, 7.152, 8.902], [4.567, 6.898, 15.041], [7.365, 2.613, 7.577], [5.5, 4.648, 11.302], [4.688, 10.034, 7.919], [3.246, 9.744, 10.105], [1.965, 0.964, 11.712], [0.623, 8.157, 10.146], [3.836, 3.04, 12.465], [10.065, 7.369, 7.899], [2.804, 2.816, 5.299], [7.881, 3.848, 8.494], [5.353, 0.683, 10.449], [8.571, 2.174, 10.968], [1.689, 9.894, 7.309], [1.978, 3.761, 7.576], [5.463, 7.203, 13.707], [6.753, 6.958, 11.014], [3.549, 8.567, 6.029], [7.71, 10.076, 7.966], [2.77, 10.064, 11.631], [1.449, 5.203, 11.061], [2.926, 2.761, 8.444], [8.186, 3.61, 5.28], [1.425, 3.113, 6.19], [5.732, 8.726, 9.674], [0.939, 2.183, 12.096], [9.972, 1.745, 11.625], [6.989, 8.496, 10.642], [1.119, 3.645, 11.377], [4.199, 10.1, 12.488], [0.678, 7.915, 11.761], [9.304, 6.249, 5.536], [7.235, 2.443, 5.954], [7.643, 9.903, 6.355], [7.726, 0.898, 5.664], [8.723, 3.247, 9.749], [0.84, 6.318, 12.074], [0.268, 4.088, 5.62], [0.856, 7.983, 5.721], [8.176, 4.334, 23.485], [8.88, 4.36, 19.811], [1.632, 2.581, 23.109], [3.928, 7.908, 19.828], [8.174, 0.835, 23.481], [0.16, 9.582, 21.724], [9.547, 7.832, 22.01], [4.054, 2.568, 17.66], [6.93, 7.826, 19.442], [0.158, 2.584, 21.722], [8.283, 0.413, 16.477], [0.415, 7.132, 16.087], [9.406, 0.947, 19.892], [2.883, 9.589, 21.526], [2.084, 3.59, 15.662], [1.633, 9.582, 23.111], [1.633, 6.081, 23.105], [6.883, 6.082, 23.113], [3.944, -0.385, 17.596], [2.857, 2.516, 19.357], [4.299, 7.834, 22.007], [3.086, 9.675, 19.372], [2.927, 7.834, 23.477], [0.344, 0.864, 18.419], [7.536, 6.028, 19.262], [9.745, 7.918, 19.885], [6.88, 2.582, 23.11], [8.742, 1.92, 15.031], [8.212, 2.606, 19.226], [0.064, 7.752, 18.085], [0.484, 0.833, 23.537], [8.628, 9.606, 15.113], [2.927, 4.332, 23.476], [9.546, 0.832, 22.01], [5.368, 1.048, 17.959], [5.736, 7.836, 23.538], [5.409, 2.581, 21.719], [6.323, 2.791, 18.609], [1.225, 9.233, 14.752], [1.532, 9.336, 18.004], [2.381, 9.961, 16.064], [2.885, 6.084, 21.521], [1.618, 6.465, 18.35], [5.411, 6.084, 21.723], [4.294, 0.832, 22.01], [0.486, 4.335, 23.535], [7.734, 4.503, 14.477], [8.134, 9.583, 21.526], [6.882, 9.582, 23.11], [9.545, 4.333, 22.01], [8.177, 7.832, 23.483], [5.398, 4.305, 17.216], [0.486, 7.83, 23.536], [3.504, 6.038, 19.234], [1.836, 5.52, 16.305], [6.289, 0.496, 16.132], [9.269, 2.019, 17.522], [4.114, 8.454, 15.516], [9.512, 9.69, 17.718], [8.133, 6.082, 21.527], [0.161, 6.082, 21.716], [5.735, 4.332, 23.534], [1.812, 0.714, 19.762], [3.499, 5.166, 17.407], [4.298, 4.332, 22.005], [5.733, 0.832, 23.536], [2.88, 2.578, 21.522], [2.926, 0.834, 23.485], [10.339, 4.523, 16.008], [8.131, 2.586, 21.526], [7.245, 0.452, 18.469], [5.413, 9.583, 21.717], [5.169, 10.006, 14.688], [7.112, 2.672, 14.045], [5.575, 5.59, 18.86], [8.578, 6.904, 14.708], [1.165, 2.761, 18.465], [9.895, 8.362, 12.615], [4.347, 0.822, 19.807], [3.476, 0.733, 15.009], [3.52, 2.736, 14.452], [8.584, 5.466, 16.092], [8.845, 6.672, 17.721], [0.23, 2.62, 15.521], [5.494, 3.124, 15.245], [3.091, 6.181, 14.932], [10.004, 8.323, 14.602], [3.701, 4.23, 19.969], [7.489, 2.525, 12.098], [8.162, 9.398, 19.453], [6.04, 0.948, 13.38], [7.213, 6.208, 13.309], [0.933, 0.942, 16.384], [7.472, 4.563, 17.431]]}, "run_times": ["melt and quench of 2 cells with the learned potential PET-MAD, 64 runs (166 atoms): 2,500 to 6,075 s each on 4 vCPUs (AMD EPYC, Intel Xeon).", "r²SCAN relaxation, 127 runs (166 atoms): 131 to 1,155 s each on 16 vCPUs (AMD EPYC, Intel Xeon).", "HSE06 single point, 4 runs (166 atoms): 437 to 1,219 s each on 16 vCPUs (AMD EPYC, Intel Xeon)."]}